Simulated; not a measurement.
{"formula": "Ba5Au4In", "space_group": "P4/mmm", "property": "Mössbauer parameters", "of": {"nucleus": "197Au"}, "method": {"name": "r²SCAN", "program": "dft", "known_error": "Those of linear gold(I) were 11 to 38% too small, and those of square-planar gold(III) up to 1.9 mm/s off, most of all where the measured one is near zero."}, "notes": ["Spin–orbit coupling is left out, which can move the gradients at and beside Au and In. In our tests it moved some heavy elements' by next to nothing, and Bi's in Bi₂Se₃ by over half.", "The line was fitted to shifts from −1.47 to +2.45 mm/s, so one outside that range may be further off."], "caution": "Some of these results are doubtful; see the notes after them.", "structure": {"cell": {"a": 4.007, "c": 20.57}, "sites": [["Ba", "1a", 0, 0, 0], ["Ba", "2g", 0, 0, 0.1928], ["Ba", "2g", 0, 0, 0.3865], ["Au", "2h", 0.5, 0.5, 0.0962], ["Au", "2h", 0.5, 0.5, 0.289], ["In", "1d", 0.5, 0.5, 0.5]], "relaxed_in": "r²SCAN", "starting_structure": "a calculated one from the Alexandria database"}, "values": {"sites": {"Au1": {"isomer_shift_mm_per_s": null, "quadrupole_splitting_mm_per_s": 0.26, "Vzz_1e21_V_per_m2": 2.46, "asymmetry": 0, "Vzz_axis": "along c"}, "Au2": {"isomer_shift_mm_per_s": null, "quadrupole_splitting_mm_per_s": -0.21, "Vzz_1e21_V_per_m2": -1.96, "asymmetry": 0, "Vzz_axis": "along c"}}}, "ground_state": {"method": "r²SCAN", "program": "dft", "energy_above_hull_meV_per_atom": 36, "magnetic_order": "none"}, "notes_on_the_results": {"notes": ["The parameters are for atoms at rest. Velocities are for the γ ray of 77.3 keV. The splitting has the sign of eQVzz, for the ground level's tabulated quadrupole moment Q of +547 mb (Stone, IAEA, INDC(NDS)-0833, 2021). A site's number counts its element's sites in the structure's order.", "At Au1 the isomer shift comes out as +7.37 mm/s.", "At Au1, a coarser mesh of k-points changes the quadrupole splitting by 0.01 mm/s.", "At Au2 the isomer shift comes out as +7.36 mm/s.", "By Löwdin's projections in the DFT code, Au1's d orbitals hold 9.72 electrons, and dxy + dx²−y² − (dxz + dyz)/2 − dz² is 0.00, with z along the axis of Vzz; Au2's d orbitals hold 9.73 electrons, and dxy + dx²−y² − (dxz + dyz)/2 − dz² is 0.00, with z along the axis of Vzz. These counts move charge from anions to cations, so they compare only between sites with like neighbours, and to about 0.03 electron. A positive imbalance makes Vzz more positive, but uneven p orbitals, which aren't counted, often outweigh it.", "The isomer shift is against a source in Pt, from the density at the nucleus by a straight line that is fitted to the measured shifts of 12 sites. It misses those by nearly a fifth of their range, so the shift isn't given as a value."]}, "run_times": {"this_property": ["r²SCAN single point with electric field gradients (10 atoms, 1,200 k-points): 2.9 min on 4 vCPUs (Intel Xeon).", "r²SCAN single point with electric field gradients on a coarser k-mesh as a check (10 atoms, 576 k-points): 24 s on 4 vCPUs (Intel Xeon).", "r²SCAN single point (10 atoms, 324 k-points): 33 s on 4 vCPUs (AMD EPYC).", "Together these used 15 vCPU-minutes."]}}